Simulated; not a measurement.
{"formula": "Mg(HSeO3)2", "space_group": "P2_1/c", "property": "spin–orbit splittings at the band edges", "method": {"name": "r²SCAN with spin–orbit coupling", "program": "dft", "known_error": "In our tests on 11 semiconductors with no atom heavier than tellurium, r²SCAN's split-off energies were typically 5% under the measured ones (in Carrier and Wei, arXiv:cond-mat/0403409), while its gaps are usually too narrow, and its spin splittings have had only one test against measurement (Sakano et al., arXiv:1205.3005)."}, "notes": ["The bands, and so the gap, were made self-consistent with spin–orbit coupling, with no atom moved.", "The crystal has an inversion, which with time reversal keeps every level twofold, so no band's spins are split.", "Coordinates of k are in the reciprocal axes of the conventional cell.", "The remaining notes are on the crystal's structure and ground state.", "The gap in r²SCAN is typically 20 to 30% too narrow, by our tests."], "values": {"r²SCAN_gap_without_the_coupling_eV": 4.89, "r²SCAN_gap_with_the_coupling_eV": 4.88, "valence_top_at": "zone-boundary point k = (0.5, 0.5, 0)", "conduction_bottom_at": "zone-boundary point k = (0.5, 0, 0)", "valence_spin_splitting_meV": 0, "valence_spin_splitting_coefficient_α_eV_Å": 0, "conduction_spin_splitting_meV": 0, "conduction_spin_splitting_coefficient_α_eV_Å": 0}, "structure": {"cell": {"a": 5.575, "b": 5.26, "c": 10.551, "beta": 120.91}, "sites": [["Mg", "2a", 0, 0, 0], ["H", "4e", 0.2965, 0.0394, 0.5273], ["Se", "4e", 0.3226, 0.6825, 0.3349], ["O", "4e", 0.1747, 0.5751, 0.7203], ["O", "4e", 0.2572, 0.7474, 0.4714], ["O", "4e", 0.314, 0.2166, 0.5675]], "relaxed_in": "r²SCAN", "starting_structure": "a measured one from the Crystallography Open Database"}, "ground_state": {"method": "r²SCAN", "program": "dft", "energy_above_hull_meV_per_atom": 0, "magnetic_order": "none"}, "notes_on_the_results": {"notes": ["Without the coupling, neither edge is a threefold level that lies clear of the other bands, so no split-off energy is given."]}, "run_times": {"this_property": ["r²SCAN+SOC single point with band energies (22 atoms, 36 k-points, with a search for the band edges over many further k-points): 14 s on 16 vCPUs (AMD EPYC)."]}}